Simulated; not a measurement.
{"formula": "CuSe2", "space_group": "P6_3/mmc", "property": "band gap", "method": {"name": "HSE06, without phonons or spin–orbit coupling", "program": "dft", "known_error": "In our tests HSE06 closed several narrow gaps, of up to 0.3 eV, and an optical one of 0.75 eV. A zero can also be false where the real crystal has a lower symmetry."}, "notes": ["The calculation keeps the crystal's symmetry, so it could miss a gap that needs orbitals or charges to order, or atoms to pair."], "caution": "The crystal's structure or ground state is in some doubt; see the notes after the results.", "values": {"band_gap_eV": 0.0}, "measured": ["Measured on CuSe2 (phase not stated): band gap 0 eV (a metal, no gap)."], "structure": {"cell": {"a": 3.846, "c": 9.711}, "sites": [["Cu", "2a", 0, 0, 0], ["Se", "4f", "1/3", "2/3", 0.129]], "relaxed_in": "r²SCAN", "starting_structure": "a calculated one from the Alexandria database"}, "ground_state": {"method": "r²SCAN", "program": "dft", "energy_above_hull_meV_per_atom": 29, "band_gap_eV": 0.0, "magnetic_order": "none"}, "notes_on_the_results": {"notes": ["The remaining notes are on the crystal's structure and ground state.", "Another structure of this formula, a measured one (COD 4105298) in space group Pnnm, lies 27 meV per atom below the crystal."]}, "run_times": {"this_property": ["HSE06 single point with band energies (6 atoms, 147 k-points, bands at 5 k-points): 24 s on 16 vCPUs (Intel Xeon).", "HSE06 single point (6 atoms, 147 k-points): 17 s on 16 vCPUs (Intel Xeon).", "Together these used 11 vCPU-minutes."]}}